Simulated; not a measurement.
{"formula": "Ba2AgPuO6", "space_group": "C2/m", "property": "orbital make-up of the electronic states", "method": {"name": "r²SCAN+U (U = 1 eV on Pu), with Löwdin's projections of the states", "program": "dft", "known_error": "We haven't tested it with a U on an f shell, and without a U another choice of orbitals often changes a share by 10 to 60% of itself, and typically moves a centre by 0.1 eV, or by 0.3 for an early metal's d and 0.7 for a metal's p."}, "notes": ["The DFT code projects the states on free atoms' orbitals, made orthogonal by Löwdin's method, and our own script averages over energy, so counts and shares are approximate.", "A shell's centre is the mean energy of the middle 80% of its filled states, over all its element's atoms, and its marks are the means around their 10% and 90% points. Its count includes its share of the bonds, so a formally empty shell has one too.", "What a shell has below the lowest energy that is counted, as in the 2s bands of N, O and F, is left out, so its count can be short.", "Energies are from the valence-band top, and states are counted down to −12 eV, or −17 for Ba 5p. A shell may have gaps between its marks, so its centre is a mean and needn't be a level. Weight in a distant band can pull a mark far out, and the centre too.", "The U lowers the filled states of the shell that it acts on and raises the empty ones, so these figures depend on its size.", "In reality the 5f states of Pu are much changed by spin–orbit coupling and by correlation, which are left out, so their figures are only a rough guide.", "The shares of the highest filled and the lowest empty state are means over any states that are degenerate with them. Those within 0.3 eV can differ, since a flatter band nearby can outweigh that state.", "The rest of the states lies in shells that aren't named, such as most elements' outer s, or in no orbital, as between the atoms. Most metals' empty p shells aren't projected on, so their neighbours' counts and shares take in part of that weight.", "The empty d shell of Ba is projected on for the shares, and not for the counts.", "The d shells of Ba and Pu are wide enough to take in part of the neighbours' states, so their weight in the filled states can be too high.", "These states are calculated without spin–orbit coupling, which would split Ba 5p.", "The remaining notes are on the crystal's structure and ground state.", "With spin–orbit coupling a gap in r²SCAN+U is usually too narrow, so it needn't be nearer the real one than the gap without.", "r²SCAN+U can choose the wrong magnetic order, or give one to a crystal that really has none."], "caution": "The crystal's structure or ground state is in some doubt; see the notes after the results.", "structure": {"cell": {"a": 10.541, "b": 6.022, "c": 6.191, "beta": 125.53}, "sites": [["Ag", "2a", 0, 0, 0], ["Ba", "4i", 0.2516, 0, 0.7468], ["Pu", "2d", 0, 0.5, 0.5], ["O", "4i", 0.2723, 0, 0.1997], ["O", "8j", 0.04, 0.266, 0.314]], "relaxed_in": "r²SCAN+U (U = 1 eV on Pu)", "starting_structure": "a calculated one from the Alexandria database"}, "values": {"filled_shells": {"Ag 4d": {"electrons_per_atom": 9.7, "centre_eV": -2.13, "lower_mark_eV": -4.1, "upper_mark_eV": -0.4}, "Ba 5p": {"electrons_per_atom": 5.9, "centre_eV": -11.6, "lower_mark_eV": -11.8, "upper_mark_eV": -10.8}, "Pu 6d": {"electrons_per_atom": 1.7, "centre_eV": -4.04, "lower_mark_eV": -7.4, "upper_mark_eV": -3.0}, "Pu 5f": {"electrons_per_atom": 4.8, "centre_eV": -2.54, "lower_mark_eV": -3.8, "upper_mark_eV": -0.7}, "O 2p": {"electrons_per_atom": 4.8, "centre_eV": -2.84, "lower_mark_eV": -4.5, "upper_mark_eV": -1.1}}, "shares_within_0.3_eV_of_the_valence_band_top_percent": {"Ag 4d": 40, "O 2p": 39, "Pu 5f": 14, "Ba 5d": 1, "the rest": 6}, "shares_within_0.3_eV_of_the_conduction_band_bottom_percent": {"Pu 5f": 77, "O 2p": 17, "Ba 5d": 3, "Ag 4d": 1, "the rest": 2}, "shares_of_the_highest_filled_state_percent": {"O 2p": 41, "Ag 4d": 32, "Pu 5f": 20, "the rest": 6}, "shares_of_the_lowest_empty_state_percent": {"Pu 5f": 81, "O 2p": 12, "Ba 5d": 5, "the rest": 2}}, "ground_state": {"method": "r²SCAN+U", "program": "dft", "energy_above_hull_meV_per_atom": 0, "magnetic_order": "antiferromagnetic"}, "notes_on_the_results": {"notes": ["The highest energy at which Ba 5p holds most of the states is −11.40 eV, and the next band begins 6.25 eV above that.", "The remaining notes are on the crystal's structure and ground state.", "The ground state's moments on plutonium are the spins alone, without the orbital moments that spin–orbit coupling brings. The real moments on plutonium, and their order, may be quite different, or they may vanish.", "The electrons with a U may settle in several states, and this is the lowest that a search found in this cell."]}, "run_times": {"this_property": ["r²SCAN+U single point with density of states, 2 runs (20 atoms, 48 k-points, 567-point k-mesh for the density of states, spin-polarised): 4.2 to 4.7 min each on 16 vCPUs (Intel Xeon).", "Of these, the runs added for the analysis of the shells (methods run: r²SCAN+U) used 75 vCPU-minutes.", "Of these, the runs added for the analysis of the band edges (methods run: r²SCAN+U) used 68 vCPU-minutes.", "A calculation may also rest on runs that weren't added for it."]}}